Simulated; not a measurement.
{"formula": "Rb3MoCl6", "space_group": "P-31c", "property": "magnetocrystalline anisotropy and orbital moments", "method": {"name": "r²SCAN with spin–orbit coupling, in the projected form, by second variation", "program": "dft", "known_error": "On insulators with first-row d³ or high-spin d⁵ ions in our tests, it missed the measured anisotropy by up to 0.35 meV per magnetic atom. On eight of those in the DFT code, second variation missed by up to 0.13 meV, which was half of that crystal's measured value, and gave the wrong sign for one with a tiny anisotropy. r²SCAN has no unique form for spins that can tilt. On 60 random magnets with small cells, in the DFT code but with older PAW data and coarser k-meshes, the spin–orbit part in its multicollinear form, which we trust less, differed from the projected form's by a median of 21%, and had the other sign for 6. In the projected form, second variation came within 10% of self-consistent runs for 56 of the 58 of those that had both."}, "notes": ["These values belong to the calculated collinear order, which may well not be the real one, and another order would have others.", "With 4d and 5d ions we have set three insulators against measurements, whose sizes are uncertain by a factor of two or three. For SrRu₂O₆ and NaOsO₃ r²SCAN gave the measured easy axis, but a smaller size, by up to about five times, or fifteen with canting left out. For (NH₄)₂ReF₆, with rubidium standing in for its ammonium, it gave about twice the size that a powder's susceptibility suggests, and the other sign.", "The anisotropy is for 0 K, and includes the dipolar energy. We haven't tested the orbital moments against measurements.", "The remaining notes are on the crystal's structure and ground state.", "r²SCAN+U+rVV10 can choose the wrong magnetic order, or give one to a crystal that really has none."], "caution": "Some of these results are doubtful; see the notes after them.", "structure": {"cell": {"a": 7.87, "c": 13.1}, "sites": [["Rb", "2a", 0, 0, 0.25], ["Rb", "4f", "1/3", "2/3", 0.5583], ["Mo", "2c", "1/3", "2/3", 0.25], ["Cl", "12i", 0.0809, 0.4056, 0.1396]], "relaxed_in": "r²SCAN+U+rVV10 (U = 2.7 eV on Mo)", "starting_structure": "a guess, made by putting other elements into another crystal's structure, and relaxing or resizing it with learned potentials"}, "values": {"anisotropy_constant_MJ_per_m3": 0.0028, "anisotropy_energy_meV_per_magnetic_atom": 0.0061, "easy_axis": "c", "direction_is_clear_of_the_known_error": false, "spin_magnetisation_T": 0.1, "orbital_moments_μB": {"spins along c": {"Mo": -0.055, "Cl": 0.002}, "spins along [1 −1 0]": {"Mo": -0.055, "Cl": 0.002}}}, "ground_state": {"method": "r²SCAN+U+rVV10", "program": "dft", "energy_above_hull_meV_per_atom": 25, "magnetic_order": "ferromagnetic", "kind_of_order_is_decided_in_this_method": false}, "notes_on_the_results": {"notes": ["Spin–orbit coupling is added to the collinear state by second variation. In r²SCAN the spin moments within atomic spheres are Mo 2.11 μB. This calculation leaves out the U, so its moments and gap differ from the ground state's. Without spin–orbit coupling, and on a rough k-mesh, the gap is about 2.7 eV.", "The easy axis comes out as c. Spins at right angles to it, along [1 −1 0], cost 0.0061 meV per magnetic atom more, so K = 0.0028 MJ/m³. K is less than semilocal functionals usually miss by in an insulator, so which direction is easier isn't settled.", "In meV per magnetic atom, the energy along [1 −1 0] less that along c is made of +0.0060 from spin–orbit coupling in second variation and +0.0001 from the dipolar fields between the atoms (without a sample's shape). Half the change in each element's spin–orbit energy is Rb +0.0071, Mo −0.0027, Cl +0.0027. That splits what two elements cause together equally between them, and would add up to the first part if second order were exact.", "Orbital moments are means over a site's atoms, projected on orthogonalised (Löwdin) atomic orbitals, in second variation, and positive where parallel to the atom's spin.", "The anisotropy field 2|K|/M would be 0.071 T and the hardness 0.60, but no field, magnetic hardness or energy product is given as a value, since K's sign isn't settled.", "The dipolar part is summed over the spin density of the run without spin–orbit coupling. It leaves out each atom's field on itself, taking an atom to be all the points that lie nearest to it. With touching spheres as the atoms, it would be −0.0001 meV per magnetic atom, in place of +0.0001.", "In its projected form, r²SCAN sees the spin density only along the direction that is being tested, so a tilt of the spins away from that direction has no exchange field.", "The finest k-mesh has 144 points, with a smearing of 0.05 eV. The directions are compared by their free energies at that smearing. The PAW data and the cutoff, of 495 eV, are the defaults of the DFT code.", "The remaining notes are on the crystal's structure and ground state.", "The magnetic order is undecided, since the lowest states are too close to rank with confidence. The spins lie 7.9 Å or more apart and hardly couple, so they would be paramagnetic at all but the lowest temperatures.", "The gap depends on the order: in r²SCAN+U+rVV10 and on the same k-points, another state, with opposed spins and no net moment, has a gap that is 0.14 eV wider.", "The gap in r²SCAN+U+rVV10 may be too narrow, but a U on Mo or W can also open a gap in a crystal that is really a metal."]}, "run_times": {"this_property": ["r²SCAN single point (20 atoms, 18 k-points, spin-polarised): 9 s on 8 vCPUs (Intel Xeon).", "NumPy and SciPy, dipolar sum over the spin density: 13 s on 8 vCPUs (Intel Xeon).", "r²SCAN single point with force-theorem magnetic anisotropy, continued from the converged state, 2 runs (20 atoms, 18 k-points, spin-polarised): 30 s and 56 s (144-point k-mesh for the non-self-consistent bands) on 8 vCPUs (Intel Xeon).", "Together these used 14 vCPU-minutes."]}}